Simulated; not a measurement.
{"formula": "Na5Nb2F13", "space_group": "C2/m", "property": "orbital make-up of the electronic states", "method": {"name": "r²SCAN, with Löwdin's projections of the states", "program": "our DFT code", "known_error": "In our tests on 61 crystals, our DFT code and VASP agreed within 0.05 eV on a centre and 1 point on a share nine times in ten, but another choice of orbitals often changes a share by 10 to 60% of itself, and typically moves a centre by 0.1 eV, or by 0.3 for an early metal's d and 0.7 for a metal's p."}, "notes": ["Our DFT code projects the states on free atoms' orbitals, made orthogonal by Löwdin's method, and our own script averages over energy, so counts and shares are approximate.", "A shell's centre is the mean energy of the middle 80% of its filled states, over all its element's atoms, and its marks are the means around their 10% and 90% points. Its count includes its share of the bonds, so a formally empty shell has one too.", "What a shell has below the lowest energy that is counted, as in the 2s bands of N, O and F, is left out, so its count can be short.", "Energies are from the valence-band top, and states are counted down to −12 eV. A shell may have gaps between its marks, so its centre is a mean and needn't be a level. Weight in a distant band can pull a mark far out, and the centre too.", "The shares of the highest filled and the lowest empty state are means over any states that are degenerate with them. Those within 0.3 eV can differ, since a flatter band nearby can outweigh that state.", "The rest of the states lies in shells that aren't named, such as most elements' outer s, or in no orbital, as between the atoms. Most metals' empty p shells aren't projected on, so their neighbours' counts and shares take in part of that weight.", "The remaining notes are on the crystal's structure and ground state.", "r²SCAN can choose the wrong magnetic order, or give one to a crystal that really has none."], "caution": "The crystal's structure or ground state is in some doubt; see the notes after the results.", "values": {"filled_shells": {"Nb 4d": {"electrons_per_atom": 2.5, "centre_eV": -5.7, "lower_mark_eV": -8.3, "upper_mark_eV": 0.0}, "F 2p": {"electrons_per_atom": 5.6, "centre_eV": -6.46, "lower_mark_eV": -8.0, "upper_mark_eV": -5.2}}, "shares_within_0.3_eV_of_the_valence_band_top_percent": {"Nb 4d": 76, "F 2p": 19, "the rest": 5}, "shares_within_0.3_eV_of_the_conduction_band_bottom_percent": {"Nb 4d": 77, "F 2p": 17, "the rest": 6}, "shares_of_the_highest_filled_state_percent": {"Nb 4d": 77, "F 2p": 19, "the rest": 4}, "shares_of_the_lowest_empty_state_percent": {"Nb 4d": 77, "F 2p": 16, "the rest": 7}}, "structure": {"cell": {"a": 11.402, "b": 5.492, "c": 8.328, "beta": 96.83}, "sites": [["Na", "2a", 0, 0, 0], ["Na", "4i", 0.1631, 0, 0.4268], ["Na", "4i", 0.2789, 0, 0.8511], ["Nb", "4i", 0.4266, 0, 0.2582], ["F", "2d", 0, 0.5, 0.5], ["F", "8j", 0.0578, 0.257, 0.2474], ["F", "8j", 0.1339, 0.2735, 0.9267], ["F", "8j", 0.182, 0.2597, 0.6448]], "relaxed_in": "r²SCAN", "starting_structure": "a calculated one from the Open Quantum Materials Database"}, "ground_state": {"method": "r²SCAN", "program": "our DFT code", "energy_above_hull_meV_per_atom": 1, "magnetic_order": "antiferromagnetic"}, "notes_on_the_results": {"notes": ["The remaining notes are on the crystal's structure and ground state.", "Without a U, the gap in r²SCAN of a compound with moments on an open d shell can be several times too narrow."]}, "run_times": {"this_property": ["Our DFT code, r²SCAN single point with density of states (40 atoms, 60 k-points, 378-point k-mesh for the density of states, spin-polarised): 40 min on 16 vCPUs (Intel Xeon)."]}}